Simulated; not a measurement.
{"material": "amorphous SiO₂/largely crystalline HfO₂ with an oxide layer of 75% Sc and 25% Ag", "family": "dipole layers between amorphous silica and largely crystalline hafnia", "design": {"dopant": "Sc", "codopant": "Ag", "share": 25}, "added_cations_1e14_per_cm2": {"Ag": 1.81, "Sc": 5.44}, "method": "Learned potentials made this structure. NEP89 quenched the two films, and PET-MAD relaxed them, and then, with every mass set to 25 u, melted the middle of the stack at 5000 K, held it at 3200 K for 4.5 ps, cooled it to 1400 K in 9 ps and then to 100 K, and relaxed it. r²SCAN at 500 eV (PAW, Γ point, dipole correction) then relaxed it for up to 12 steps, towards 0.12 eV/Å. Atoms tagged 0 stayed where the potentials put them, and those tagged 2 moved as one body. The undoped stacks' and crystalline oxides' values were calculated beforehand in the DFT code, with the same PAW files. A threshold shift is the vacuum step of a blank, which is the same stack with a layer of HfO₂, less this stack's.", "check_against_measurements": "This method missed its check: for six elements, differences between mean shifts were 0.32 V off, where 0.25 was allowed and predicting no change gives 0.44. That supports a large change's direction, and not its size. The other quantities are unchecked. No measured shift was compared for Ag. Measured with Sc alone, in other stacks: −0.05 V for a whole film of its oxide, with fixed charge taken out (Adachi et al., ECS Transactions 11(4), 157, 2007).", "limits": "There is no silicon channel, gate metal or fixed charge, and the layer was put at the interface by hand. The potentials have no explicit long-range electrostatics. PET-MAD's energies favour large dipoles more than r²SCAN's do, so it probably exaggerates differences between layers. The slab's free faces can set its gap. The melt's height is fixed by an assumed volume for each oxide, which the added thickness mostly repeats.", "note": "This is one small glass. Its step scatters from glass to glass by 0.6 to 1.2 V, depending on the layer, so only the mean of many is a prediction. A state's shares are as the DFT code divides it among the atoms, and another division would give other shares.", "zero_of_the_shifts": "The blank only adds HfO₂ to HfO₂, which should shift nothing, yet its vacuum step lies 0.26 ± 0.05 V from that of the stack with no layer, for an unknown cause. So the zero of these shifts is unsure by about that much, and those from the blank were mostly more negative than the measured ones.", "threshold_shift_of_all_cells_V": {"mean": -0.388, "standard_error": 0.074, "cells": 125, "mean_from_the_stack_with_no_layer": -0.122}, "r2SCAN": {"vacuum_step_hafnia_less_silica_eV": -0.458, "slab_gap_eV": 3.425, "highest_filled_state_shares": {"Si": 0.0, "O": 0.94, "Hf": 0.06, "Sc": 0.0, "Ag": 0.0}, "lowest_empty_state_shares": {"Si": 0.04, "O": 0.51, "Hf": 0.23, "Sc": 0.05, "Ag": 0.16}, "threshold_shift_V": -0.702, "largest_force_left_eV_per_angstrom": 0.096, "dopants": {"Ag": {"effective_coordination_number": 5.52, "oxygen_bond_angstrom": 2.562, "share_of_its_oxygens_on_Si": 0.5, "share_of_its_oxygens_on_Hf": 0.57}, "Sc": {"effective_coordination_number": 4.75, "oxygen_bond_angstrom": 2.05, "share_of_its_oxygens_on_Si": 0.3, "share_of_its_oxygens_on_Hf": 0.6}}, "Si_O_Si_bridges": 45, "oxygens_on_one_Si": 7, "O_O_bonds": 0}, "structure_from_the_learned_potentials": {"cell_angstrom": [10.5, 10.5, 29.0], "elements": "Si Si O O Si O Si O Si Si O O O O O O Si O O Si O O Si O O O O O Si O O O O Si O O Si Si O O Si O Si Si O O Si Si O O O O O O Si O O O O O O O Si O O Si O Si Si O O Si O O O O O O Hf O Hf O O O Hf O O O O O O O Hf O O Hf O O O Hf O Hf Hf Hf Hf O Hf O Hf Hf O Hf O O O O O Hf O O Hf Hf O O Hf Hf O O O O O O O O O Hf Hf O O O Hf O Hf Hf Sc Sc Sc O Ag O O O Ag Sc O O O Sc Sc O O O", "tags": "010100001110000111011110010011111110011000011100010101100011100111101110222111122111211111221222111121221221211221212112212121111211122211211112111111111111111111", "positions_angstrom": [[4.026, 0.804, 6.239], [8.211, 2.306, 12.151], [7.85, 9.579, 5.393], [8.028, 6.503, 10.06], [6.425, 9.243, 6.151], [7.815, 1.216, 8.607], [9.622, 6.257, 6.068], [5.628, 2.714, 8.886], [4.782, 8.067, 11.178], [2.68, 2.672, 10.612], [1.551, 5.506, 11.695], [0.784, 2.546, 5.548], [5.471, 4.987, 5.6], [0.204, 5.222, 5.368], [9.85, 6.064, 7.687], [5.728, 7.701, 9.863], [6.732, 1.858, 9.707], [1.988, 9.982, 9.685], [6.724, 6.075, 7.66], [6.584, 6.441, 9.277], [10.325, 4.477, 9.829], [3.637, 3.937, 10.294], [0.164, 4.408, 11.424], [9.876, 7.841, 5.721], [8.093, 5.905, 5.559], [2.506, 7.724, 16.94], [2.8, 4.302, 5.488], [1.184, 4.244, 7.561], [8.406, 6.619, 11.65], [5.914, 0.911, 10.744], [1.559, 6.325, 9.198], [2.206, 2.064, 9.211], [7.246, 2.772, 13.374], [4.785, 4.065, 9.149], [5.774, 5.139, 9.829], [3.598, 0.368, 7.773], [8.024, 10.09, 8.517], [1.982, 6.742, 10.706], [7.279, 6.142, 12.658], [4.524, 2.376, 6.083], [1.084, 0.961, 5.851], [5.212, 10.276, 5.767], [9.383, 9.387, 5.963], [8.697, 9.754, 11.312], [8.4, 0.642, 12.151], [4.211, 9.588, 11.182], [1.238, 4.073, 5.949], [2.177, 0.593, 8.561], [4.113, 4.438, 7.74], [3.486, 1.605, 11.472], [6.049, 7.687, 5.752], [3.544, 7.012, 10.928], [2.629, 0.649, 5.371], [4.934, 0.6, 13.359], [6.164, 3.023, 14.578], [6.734, 9.429, 7.753], [9.28, 9.691, 7.568], [1.032, 0.646, 7.439], [7.601, 2.78, 10.723], [1.345, 3.092, 11.427], [1.154, 8.052, 11.182], [10.432, 10.447, 5.27], [4.257, 4.004, 6.183], [10.1, 10.023, 10.578], [9.742, 5.748, 12.038], [1.104, 9.656, 10.989], [7.792, 9.524, 10.005], [0.467, 5.274, 8.581], [4.688, 0.539, 11.782], [8.598, 8.288, 12.097], [1.31, 0.011, 12.352], [6.55, 6.152, 6.066], [5.654, 9.546, 22.918], [8.12, 8.127, 21.576], [3.105, 9.67, 23.031], [2.73, 2.924, 19.3], [1.108, 4.011, 13.899], [0.218, 1.09, 20.91], [1.408, 6.028, 17.456], [0.128, 9.697, 23.074], [9.956, 1.123, 22.721], [0.324, 0.751, 17.465], [0.192, 7.785, 20.879], [4.701, 3.445, 13.992], [9.723, 4.46, 22.588], [10.252, 5.946, 18.505], [10.381, 8.389, 17.77], [5.172, 5.689, 17.854], [8.074, 2.542, 19.386], [0.294, 4.574, 20.911], [3.216, 6.327, 22.959], [8.144, 4.275, 21.405], [6.968, 2.767, 17.511], [0.72, 2.786, 22.868], [8.589, 6.153, 23.049], [6.876, 9.731, 21.348], [9.621, 3.175, 12.176], [2.383, 1.583, 14.406], [5.454, 4.883, 20.83], [1.64, 9.518, 17.523], [5.684, 1.071, 21.113], [6.78, 6.04, 16.752], [4.359, 8.009, 22.47], [2.049, 2.782, 21.342], [4.103, 0.97, 15.36], [2.872, 8.036, 21.055], [1.761, 9.733, 21.425], [8.497, 9.801, 19.564], [4.411, 0.823, 22.722], [9.417, 1.102, 18.98], [8.116, 6.212, 19.812], [9.781, 7.802, 22.626], [0.529, 6.212, 22.93], [8.306, 9.183, 14.991], [2.95, 4.574, 21.115], [0.439, 9.47, 15.509], [5.937, 1.513, 23.73], [4.246, 4.542, 19.182], [3.026, 5.704, 14.817], [8.807, 2.732, 23.43], [7.085, 6.101, 21.532], [9.198, 4.373, 19.351], [8.195, 0.643, 22.0], [1.624, 9.727, 19.434], [4.479, 4.71, 22.624], [9.402, 7.844, 16.005], [2.906, 0.542, 17.128], [5.386, 3.02, 18.538], [5.405, 7.879, 12.644], [3.635, 2.787, 22.793], [7.981, 4.521, 17.706], [5.691, 8.089, 20.849], [2.521, 5.846, 19.093], [5.708, 6.539, 22.906], [2.889, 0.918, 21.201], [1.842, 6.237, 21.361], [2.84, 3.76, 14.949], [8.168, 6.464, 15.158], [6.167, 4.066, 23.41], [1.611, 4.148, 16.698], [1.857, 2.321, 17.676], [5.676, 7.224, 15.452], [9.107, 7.872, 19.251], [6.996, 2.58, 22.491], [3.71, 7.564, 15.269], [6.969, 7.734, 13.977], [9.35, 0.386, 15.736], [2.227, 7.858, 13.737], [5.186, 5.182, 12.443], [6.037, 1.745, 15.631], [9.814, 1.729, 14.488], [3.602, 2.731, 16.443], [9.196, 4.405, 14.703], [0.749, 2.07, 13.257], [0.032, 2.927, 18.702], [7.974, 7.538, 17.524], [0.338, 6.473, 15.556], [1.858, 9.699, 14.131], [1.274, 6.144, 13.812], [6.702, 4.101, 15.674], [3.594, 9.567, 15.159], [8.228, 1.143, 17.256]]}, "structure_after_r2SCAN": {"cell_angstrom": [10.5, 10.5, 29.0], "elements": "Si Si O O Si O Si O Si Si O O O O O O Si O O Si O O Si O O O O O Si O O O O Si O O Si Si O O Si O Si Si O O Si Si O O O O O O Si O O O O O O O Si O O Si O Si Si O O Si O O O O O O Hf O Hf O O O Hf O O O O O O O Hf O O Hf O O O Hf O Hf Hf Hf Hf O Hf O Hf Hf O Hf O O O O O Hf O O Hf Hf O O Hf Hf O O O O O O O O O Hf Hf O O O Hf O Hf Hf Sc Sc Sc O Ag O O O Ag Sc O O O Sc Sc O O O", "tags": "010100001110000111011110010011111110011000011100010101100011100111101110222111122111211111221222111121221221211221212112212121111211122211211112111111111111111111", "positions_angstrom": [[4.026, 0.804, 6.239], [8.341, 2.186, 12.106], [7.85, 9.579, 5.393], [8.14, 6.413, 9.97], [6.425, 9.243, 6.151], [7.815, 1.216, 8.607], [9.622, 6.257, 6.068], [5.628, 2.714, 8.886], [4.829, 7.895, 11.312], [2.767, 2.602, 10.604], [1.599, 5.388, 11.642], [0.784, 2.546, 5.548], [5.471, 4.987, 5.6], [0.204, 5.222, 5.368], [9.85, 6.064, 7.687], [5.862, 7.624, 10.042], [6.732, 1.843, 9.692], [2.062, 9.955, 9.668], [6.724, 6.075, 7.66], [6.648, 6.398, 9.294], [10.373, 4.376, 9.781], [3.695, 3.89, 10.319], [0.217, 4.275, 11.371], [9.876, 7.841, 5.721], [8.093, 5.905, 5.559], [2.967, 7.357, 16.731], [2.8, 4.302, 5.488], [1.184, 4.244, 7.561], [8.514, 6.508, 11.56], [5.926, 0.797, 10.627], [1.571, 6.301, 9.189], [2.249, 2.058, 9.196], [7.496, 2.609, 13.398], [4.802, 4.066, 9.146], [5.821, 5.105, 9.82], [3.598, 0.368, 7.773], [8.024, 10.09, 8.517], [2.035, 6.657, 10.701], [7.34, 6.066, 12.523], [4.524, 2.376, 6.083], [1.084, 0.961, 5.851], [5.212, 10.276, 5.767], [9.383, 9.387, 5.963], [8.79, 9.648, 11.262], [8.501, 0.527, 12.106], [4.281, 9.431, 11.269], [1.238, 4.073, 5.949], [2.177, 0.593, 8.561], [4.113, 4.438, 7.74], [3.552, 1.494, 11.449], [6.049, 7.687, 5.752], [3.603, 6.892, 10.886], [2.629, 0.649, 5.371], [5.144, 0.478, 13.267], [6.416, 2.749, 14.585], [6.734, 9.429, 7.753], [9.28, 9.691, 7.568], [1.032, 0.646, 7.439], [7.608, 2.704, 10.753], [1.433, 2.997, 11.409], [1.227, 7.979, 11.161], [10.432, 10.447, 5.27], [4.257, 4.004, 6.183], [10.179, 9.939, 10.514], [9.796, 5.595, 11.964], [1.173, 9.572, 10.948], [7.849, 9.471, 9.981], [0.467, 5.274, 8.581], [4.771, 0.424, 11.723], [8.724, 8.169, 12.013], [1.4, -0.119, 12.331], [6.55, 6.152, 6.066], [6.162, 9.023, 22.801], [8.628, 7.604, 21.458], [3.613, 9.146, 22.914], [3.117, 2.448, 19.182], [1.382, 3.763, 13.881], [0.697, 0.593, 20.777], [1.807, 5.768, 17.415], [0.636, 9.174, 22.957], [10.464, 0.6, 22.604], [0.688, 0.265, 17.393], [0.707, 7.283, 20.773], [4.962, 3.149, 13.994], [10.231, 3.937, 22.471], [10.699, 5.489, 18.521], [10.944, 7.789, 17.66], [5.644, 5.279, 17.875], [8.479, 2.084, 19.299], [0.791, 4.04, 20.794], [3.724, 5.804, 22.842], [8.652, 3.752, 21.287], [7.367, 2.343, 17.423], [1.228, 2.263, 22.75], [9.097, 5.629, 22.932], [7.384, 9.208, 21.231], [9.75, 3.021, 12.121], [2.621, 1.368, 14.379], [5.951, 4.354, 20.712], [2.088, 9.109, 17.398], [6.192, 0.548, 20.995], [7.156, 5.676, 16.7], [4.867, 7.486, 22.352], [2.557, 2.259, 21.225], [4.383, 0.705, 15.263], [3.38, 7.513, 20.938], [2.269, 9.21, 21.308], [9.0, 9.293, 19.446], [4.919, 0.3, 22.605], [9.808, 0.628, 18.9], [8.522, 5.719, 19.662], [10.289, 7.279, 22.509], [1.037, 5.689, 22.813], [8.598, 8.85, 14.953], [3.458, 4.051, 20.997], [0.72, 9.097, 15.402], [6.445, 0.99, 23.613], [4.685, 4.071, 19.095], [3.398, 5.416, 14.573], [9.315, 2.209, 23.313], [7.593, 5.578, 21.414], [9.632, 3.895, 19.255], [8.703, 0.119, 21.883], [2.141, 9.203, 19.304], [4.987, 4.187, 22.506], [9.764, 7.477, 15.912], [3.273, 0.206, 17.035], [5.796, 2.554, 18.455], [5.33, 7.624, 12.833], [4.144, 2.264, 22.675], [8.486, 4.063, 17.535], [6.188, 7.576, 20.732], [2.957, 5.412, 19.007], [6.216, 6.016, 22.788], [3.397, 0.395, 21.083], [2.351, 5.714, 21.244], [3.11, 3.49, 14.924], [8.491, 6.16, 15.028], [6.676, 3.542, 23.292], [1.972, 3.866, 16.662], [2.204, 1.942, 17.571], [6.013, 6.891, 15.477], [9.611, 7.338, 19.168], [7.505, 2.057, 22.373], [4.094, 7.304, 14.94], [7.25, 7.468, 14.015], [9.676, 0.028, 15.653], [2.428, 7.594, 13.584], [5.334, 4.988, 12.534], [6.357, 1.417, 15.568], [10.091, 1.508, 14.519], [3.939, 2.435, 16.39], [9.698, 3.875, 15.256], [0.968, 1.885, 13.219], [0.412, 2.462, 18.556], [8.442, 7.123, 17.456], [0.661, 6.066, 15.512], [2.094, 9.422, 14.005], [1.568, 5.845, 13.759], [6.935, 3.804, 15.694], [3.834, 9.308, 14.992], [8.584, 0.688, 17.194]]}, "run_times": ["melt and quench of 2 cells with the learned potential PET-MAD, 64 runs (162 atoms): 1,986 to 4,595 s each on 4 vCPUs (AMD EPYC, Intel Xeon).", "r²SCAN relaxation, 125 runs (162 atoms): 136 to 668 s each on 16 vCPUs (AMD EPYC, Intel Xeon).", "HSE06 single point, 4 runs (162 atoms): 524 to 683 s each on 16 vCPUs (AMD EPYC)."]}